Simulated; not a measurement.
{"formula": "Sr2Pd3AuGa4", "space_group": "P-4m2", "property": "Mössbauer parameters", "of": {"nucleus": "197Au"}, "method": {"name": "r²SCAN", "program": "dft", "known_error": "Those of linear gold(I) were 11 to 38% too small, and those of square-planar gold(III) up to 1.9 mm/s off, most of all where the measured one is near zero."}, "notes": ["Spin–orbit coupling is left out, which can move the gradients at and beside Au. In our tests it moved some heavy elements' by next to nothing, and Bi's in Bi₂Se₃ by over half.", "The line was fitted to shifts from −1.47 to +2.45 mm/s, so one outside that range may be further off."], "values": {"sites": {"Au": {"isomer_shift_mm_per_s": null, "quadrupole_splitting_mm_per_s": 1.92, "Vzz_1e21_V_per_m2": 18.1, "asymmetry": 0, "Vzz_axis": "along c"}}}, "structure": {"cell": {"a": 4.49, "c": 10.077}, "sites": [["Sr", "2g", 0, 0.5, 0.2484], ["Pd", "1a", 0, 0, 0], ["Pd", "2g", 0, 0.5, 0.6234], ["Au", "1b", 0.5, 0.5, 0], ["Ga", "1c", 0.5, 0.5, 0.5], ["Ga", "1d", 0, 0, 0.5], ["Ga", "2g", 0, 0.5, 0.8741]], "relaxed_in": "r²SCAN", "starting_structure": "a calculated one from the Alexandria database"}, "ground_state": {"method": "r²SCAN", "program": "dft", "energy_above_hull_meV_per_atom": 32, "magnetic_order": "none"}, "notes_on_the_results": {"notes": ["The parameters are for atoms at rest. Velocities are for the γ ray of 77.3 keV. The splitting has the sign of eQVzz, for the ground level's tabulated quadrupole moment Q of +547 mb (Stone, IAEA, INDC(NDS)-0833, 2021).", "At Au the isomer shift comes out as +4.32 mm/s.", "By Löwdin's projections in the DFT code, Au's d orbitals hold 9.58 electrons, and dxy + dx²−y² − (dxz + dyz)/2 − dz² is −0.02, with z along the axis of Vzz. These counts move charge from anions to cations, so they compare only between sites with like neighbours, and to about 0.03 electron. A positive imbalance makes Vzz more positive, but uneven p orbitals, which aren't counted, often outweigh it.", "The isomer shift is against a source in Pt, from the density at the nucleus by a straight line that is fitted to the measured shifts of 12 sites. It misses those by nearly a fifth of their range, so the shift isn't given as a value."]}, "run_times": {"this_property": ["r²SCAN single point with electric field gradients (10 atoms, 1,960 k-points): 93 s on 4 vCPUs (Intel Xeon).", "r²SCAN single point with electric field gradients on a coarser k-mesh as a check (10 atoms, 968 k-points): 44 s on 4 vCPUs (Intel Xeon).", "r²SCAN single point (10 atoms, 432 k-points): 55 s on 4 vCPUs (AMD EPYC).", "Together these used 13 vCPU-minutes."]}}